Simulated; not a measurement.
{"material": "amorphous Ta₇₀Si₃₀ oxide", "family": "optical oxide films and glasses", "design": {"base": "Ta", "second": "Si", "second_percent": 30, "third": null, "third_percent": 0, "fourth": null, "fourth_percent": 0}, "nominal_atomic_percent": {"O": 70.15, "Si": 8.96, "Ta": 20.9}, "method": "One cell of this glass, which learned potentials quenched from the melt and DFT then relaxed. One cell's values scatter about the glass's. Springs kept the hot anions from pairing. So fast a quench leaves more disorder than a real glass has, and the composition may really crystallise or unmix. VASP then calculated the cells in r²SCAN+rVV10 at one k-point, without spin. A cell counts as relaxed if no force is over 0.15 eV/Å. A learned potential proposes how the ions follow a strain or a field, and directions in which it slides are pinned. That can leave one cell's modulus a fifth too high. The moduli are Voigt's averages, an upper bound. Neighbours are counted within 1.32 times the cation's usual distance to its three nearest anions, and their means are over the cations. The mean bond length averages each kind of bond's median. The formation energy is from the elements' crystals and molecules, whose runs had their own cutoff and k-meshes, with no correction. The electrons' responses are plain r²SCAN's. The spectrum is of independent electrons on a finer mesh, with the empty bands raised by HSE06's shift. Tauc's line is fitted where α is 30,000 to 200,000 per cm, and no gap is given where it ends well below the cells' lowest transitions. The index is at 633 nm, from ε∞ in a finite field, with that spectrum's dispersion.", "check_against_measurements": {"summary": "Against measurements on dense films and bulk glasses of oxides and oxynitrides, this method's mean error, and its root-mean-square error in a change, were: density 1% low and 5% (45 cases); Young's modulus 18% low and 21% (29 cases); index 1% high and 3% (34 cases); dielectric constant κ 3% low and 37% (76 cases); Tauc gap 13% low and 23% (31 cases, and 1 with no value). Over amorphous materials of all sorts, they were 1% high and 2% for 50 bond lengths, and 1% high and 13% for 53 coordination numbers. No formation energy or thermal conductivity was compared.", "properties": {"density": {"bar": "met", "least_change_taken_as_resolved": "12%"}, "Young's modulus": {"bar": "missed, with an error in a change of 21% (23% among films), against a bar of 11% and 64% for predicting no change", "least_change_taken_as_resolved": "26%"}, "refractive index": {"bar": "missed, with an error in a change of 4.1% among films, against a bar of 3.5% and 19% for predicting no change", "least_change_taken_as_resolved": "7%"}, "dielectric constant κ": {"bar": "missed, with an error in a change of 37% (45% among films), against a bar of 15% and 90% for predicting no change", "least_change_taken_as_resolved": "57%"}, "Tauc gap": {"bar": "missed, with an error in a change of 23%, against a bar of 9% and 39% for predicting no change", "least_change_taken_as_resolved": "26%"}, "mean bond length": {"bar": "missed, with an error in a change of 2.7% among films, against a bar of 2% and 22% for predicting no change", "least_change_taken_as_resolved": "4%"}, "mean coordination number": {"bar": "missed, with an error in a change of 13% (15% among films), against a bar of 10% and 69% for predicting no change", "least_change_taken_as_resolved": "17%"}}}, "atoms_in_the_cell": {"O": 68, "Si": 9, "Ta": 20}, "density_g_per_cm3": 6.058, "youngs_modulus_gpa": 101.33, "mean_coordination": 5.103, "mean_bond_length_angstrom": 1.858, "formation_energy_ev_per_atom": -3.032, "static_dielectric_constant": 13.76, "refractive_index": 1.942, "tauc_gap_ev": 4.858, "bulk_modulus_gpa": 73.013, "shear_modulus_gpa": 39.935, "electronic_dielectric_constant": 3.636, "hse06_gap_between_levels_at_gamma_ev": 4.941, "failures": [], "structure_from_the_learned_potential": {"cubic_cell_side_angstrom": 11.127, "positions_angstrom": {"O": [[5.831, 8.32, 7.174], [5.853, 1.362, 4.509], [1.598, 6.448, 5.076], [2.651, 8.676, 11.004], [8.552, 2.169, 4.405], [11.111, 10.021, 8.231], [9.847, 2.062, 2.183], [4.908, 0.536, 0.799], [8.974, 7.037, 3.198], [1.287, 3.031, 5.047], [7.234, 5.906, 7.814], [8.846, 8.235, 10.264], [3.754, 7.527, 8.618], [4.151, 10.889, 6.1], [0.089, 9.134, 11.029], [3.136, 8.502, 6.4], [0.881, 7.455, 9.152], [4.567, 7.156, 4.42], [9.441, 0.782, 8.834], [6.219, 7.217, 9.862], [8.818, 3.097, 0.093], [7.277, 10.319, 10.077], [5.305, 4.82, 1.773], [2.602, 0.553, 10.538], [10.86, 4.338, 1.182], [3.982, 6.386, 0.086], [1.828, 2.922, 0.089], [10.089, 1.893, 6.561], [5.359, 9.191, 0.345], [5.91, 11.071, 7.678], [2.415, 7.675, 2.715], [7.748, 8.875, 4.727], [4.259, 4.578, 4.201], [4.437, 10.694, 3.211], [6.728, 5.513, 4.386], [0.849, 1.795, 9.03], [8.076, 9.257, 1.7], [2.358, 10.257, 1.77], [5.536, 2.991, 7.15], [1.974, 5.14, 9.977], [2.345, 0.998, 3.913], [7.523, 1.468, 6.705], [3.296, 2.634, 8.971], [1.334, 0.75, 6.44], [3.535, 2.211, 6.091], [4.637, 5.085, 8.914], [4.043, 10.097, 9.166], [8.566, 4.354, 2.47], [7.325, 1.153, 2.285], [10.919, 8.782, 2.56], [2.227, 9.608, 4.326], [8.745, 6.534, 5.793], [10.49, 4.928, 4.436], [6.737, 4.439, 10.488], [4.924, 5.595, 6.472], [1.208, 6.695, 0.664], [7.201, 2.029, 9.422], [10.214, 8.967, 5.214], [6.92, 6.967, 1.105], [8.84, 4.175, 8.888], [10.917, 4.979, 7.14], [8.398, 9.9, 7.469], [4.389, 2.564, 2.517], [2.66, 4.573, 2.125], [8.53, 4.029, 6.118], [2.402, 4.591, 6.891], [9.292, 10.938, 3.447], [9.613, 7.378, 7.906]], "Si": [[2.805, 10.693, 3.312], [8.656, 2.393, 5.992], [9.505, 3.48, 1.48], [2.141, 1.68, 5.382], [2.184, 1.972, 9.963], [4.141, 4.153, 2.652], [5.216, 5.718, 4.873], [7.869, 3.397, 9.961], [8.759, 1.275, 3.087]], "Ta": [[8.654, 5.461, 4.05], [10.54, 8.594, 9.364], [2.583, 6.971, 9.964], [4.373, 9.524, 7.384], [5.41, 1.284, 6.278], [7.624, 0.293, 8.624], [1.247, 8.514, 1.434], [2.793, 7.801, 4.605], [7.241, 8.668, 0.092], [5.446, 1.029, 2.538], [8.816, 8.512, 6.264], [3.923, 3.843, 7.666], [9.124, 9.041, 3.318], [0.863, 4.774, 5.641], [5.579, 6.638, 8.135], [5.779, 5.819, 0.227], [3.836, 10.271, 11.043], [9.063, 5.441, 7.475], [11.054, 0.776, 7.791], [1.48, 4.705, 0.656]]}}, "structure_relaxed_by_dft": {"cubic_cell_side_angstrom": 11.078, "positions_angstrom": {"O": [[5.84, 8.296, 7.134], [5.849, 1.369, 4.461], [1.583, 6.419, 5.003], [2.621, 8.642, 10.913], [8.526, 2.169, 4.365], [0.017, 10.014, 8.2], [9.847, 2.035, 2.164], [4.861, 0.596, 0.751], [8.923, 6.98, 3.193], [1.306, 3.024, 5.004], [7.226, 5.926, 7.836], [8.8, 8.165, 10.245], [3.743, 7.549, 8.565], [4.144, 10.854, 6.037], [0.081, 9.148, 10.969], [3.142, 8.456, 6.334], [0.862, 7.451, 9.094], [4.577, 7.123, 4.379], [9.402, 0.817, 8.814], [6.158, 7.215, 9.863], [8.759, 3.013, 0.08], [7.253, 10.259, 10.059], [5.244, 4.768, 1.789], [2.524, 0.524, 10.444], [10.787, 4.321, 1.118], [3.899, 6.329, 0.107], [1.902, 2.914, 0.134], [10.068, 1.922, 6.524], [5.325, 9.181, 0.382], [5.896, 11.004, 7.629], [2.47, 7.662, 2.646], [7.693, 8.844, 4.725], [4.214, 4.532, 4.229], [4.446, 10.623, 3.175], [6.687, 5.435, 4.372], [0.837, 1.901, 8.993], [8.025, 9.203, 1.722], [2.355, 10.241, 1.738], [5.56, 3.015, 7.104], [1.906, 5.115, 9.903], [2.36, 1.005, 3.893], [7.51, 1.44, 6.667], [3.329, 2.614, 8.952], [1.354, 0.756, 6.429], [3.545, 2.212, 6.085], [4.591, 5.094, 8.918], [4.054, 10.076, 9.124], [8.509, 4.307, 2.427], [7.321, 1.14, 2.244], [10.875, 8.718, 2.558], [2.192, 9.57, 4.283], [8.693, 6.488, 5.773], [10.431, 4.871, 4.417], [6.704, 4.417, 10.451], [4.917, 5.584, 6.47], [1.179, 6.685, 0.645], [7.104, 2.005, 9.378], [10.171, 8.866, 5.203], [6.849, 6.915, 1.15], [8.787, 4.11, 8.831], [10.889, 4.943, 7.128], [8.4, 9.831, 7.507], [4.32, 2.525, 2.533], [2.602, 4.566, 2.172], [8.468, 4.02, 6.076], [2.418, 4.581, 6.85], [9.273, 10.875, 3.459], [9.581, 7.321, 7.876]], "Si": [[2.81, 10.654, 3.289], [8.628, 2.385, 5.952], [9.462, 3.436, 1.445], [2.155, 1.678, 5.362], [2.179, 1.986, 9.924], [4.077, 4.112, 2.677], [5.184, 5.683, 4.861], [7.809, 3.356, 9.911], [8.746, 1.253, 3.059]], "Ta": [[8.6, 5.384, 4.027], [10.47, 8.59, 9.317], [2.554, 6.936, 9.891], [4.362, 9.492, 7.342], [5.421, 1.292, 6.236], [7.591, 0.28, 8.606], [1.242, 8.495, 1.407], [2.794, 7.767, 4.544], [7.185, 8.599, 0.117], [5.437, 1.028, 2.501], [8.759, 8.444, 6.256], [3.929, 3.829, 7.634], [9.082, 8.974, 3.32], [0.87, 4.756, 5.61], [5.551, 6.628, 8.114], [5.712, 5.773, 0.247], [3.794, 10.247, 11.0], [9.034, 5.399, 7.446], [11.022, 0.817, 7.775], [1.471, 4.696, 0.653]]}}, "run_times": ["melt and quench on the learned potential PET-MAD-S 1.6 (with VASP's single points, to correct its pressure), 6 runs (97 to 104 atoms): 3,472 to 9,896 s each on 4 vCPUs (AMD EPYC, Intel Xeon).", "r²SCAN+rVV10 relaxation in VASP, 6 runs (97 to 104 atoms): 358 to 1,567 s each on 16 vCPUs (AMD EPYC, Intel Xeon).", "r²SCAN response to a field in VASP, 4 runs (97 to 104 atoms): 1,051 to 2,190 s each on 16 vCPUs (AMD EPYC, Intel Xeon).", "r²SCAN+rVV10 force constants in VASP, 4 runs (97 to 104 atoms): 656 to 841 s each on 16 vCPUs (AMD EPYC, Intel Xeon).", "r²SCAN+rVV10 elastic constants in VASP, 6 runs (97 to 104 atoms): 760 to 1,418 s each on 16 vCPUs (AMD EPYC, Intel Xeon).", "HSE06 levels in VASP, 4 runs (97 to 104 atoms): 183 to 288 s each on 16 vCPUs (AMD EPYC, Intel Xeon).", "r²SCAN optical spectrum in VASP, 4 runs (97 to 104 atoms): 427 to 1,349 s each on 16 vCPUs (AMD EPYC, Intel Xeon)."]}